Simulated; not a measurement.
{"formula": "Mo2Te3Se", "space_group": "P3m1", "property": "dielectric response", "method": {"name": "r²SCAN perturbation theory for the field, and r²SCAN+rVV10 finite displacements for the vibrations, at 0 K", "program": "dft", "known_error": "In our tests against measurements, in r²SCAN, electronic permittivities over 5, in transition metals' compounds, were typically 16% too high (12 crystals), and static ones under 20 in those compounds were 13% off (10, mostly measured at room temperature)."}, "notes": ["In our tests on crystals that have gaps under 1.5 eV and no Pb or Bi, the electronic permittivity was up to 40% off.", "The indices and the reflectance, at normal incidence, hold well below the gap and above the vibrations, and the polarisability is by Clausius and Mossotti's relation. A single permittivity is a mean over directions, and the single index and the reflectance follow from the mean electronic permittivity. The principal indices are listed lowest first, and the birefringence is their spread.", "Tensors have x along a and y in the plane of a and b, and a Born tensor is that of the atom at its site's listed position, with a row for each direction of the field. An element's sites are numbered in the structure's order.", "The listed frequencies are harmonic, at Γ and transverse, with each degenerate set given once. Stability away from Γ wasn't calculated.", "The static permittivity is for a cell that keeps its shape, so it leaves out any part from a piezoelectric strain.", "The values leave out spin–orbit coupling.", "The remaining notes are on the crystal's structure and ground state.", "Without spin–orbit coupling, a narrow gap in r²SCAN+rVV10 of a compound of Sb, Te, Hg or Tl can be too wide as well as too narrow."], "caution": "Some of these results are doubtful; see the notes after them.", "values": {"static_permittivity": 16.1, "electronic_permittivity": 15.1, "ionic_permittivity": 0.99, "refractive_index": 3.89, "principal_refractive_indices": [2.883, 4.301, 4.301], "birefringence": 1.418, "reflectance_below_the_gap": 0.349, "electronic_polarisability_Å3_per_formula_unit": 28.7, "static_permittivity_tensor": [[19.9, 0, 0], [0, 19.9, 0], [0, 0, 8.49]], "electronic_permittivity_tensor": [[18.5, 0, 0], [0, 18.5, 0], [0, 0, 8.31]], "born_charges_e": [{"site": "Mo1", "mean": -1.96, "tensor": [[-2.34, 0, 0], [0, -2.34, 0], [0, 0, -1.21]]}, {"site": "Mo2", "mean": -2.53, "tensor": [[-3.18, 0, 0], [0, -3.18, 0], [0, 0, -1.21]]}, {"site": "Te1", "mean": 1.32, "tensor": [[1.6, 0, 0], [0, 1.6, 0], [0, 0, 0.75]]}, {"site": "Te2", "mean": 1.19, "tensor": [[1.57, 0, 0], [0, 1.57, 0], [0, 0, 0.43]]}, {"site": "Te3", "mean": 1.37, "tensor": [[1.65, 0, 0], [0, 1.65, 0], [0, 0, 0.8]]}, {"site": "Se", "mean": 0.61, "tensor": [[0.69, 0, 0], [0, 0.69, 0], [0, 0, 0.44]]}], "infrared_active_frequencies_cm-1": [24, 39, 120, 138, 176, 203, 241, 257, 294, 318], "permittivity_that_each_adds": [0.0, 0.0, 0.0, 0.11, 0.0, 0.01, 0.56, 0.26, 0.03, 0.02], "other_optical_frequencies_cm-1": [], "highest_polar_longitudinal_frequency_cm-1": 319}, "structure": {"cell": {"a": 3.481, "c": 13.903}, "sites": [["Mo", "1a", 0, 0, 0], ["Mo", "1b", "1/3", "2/3", 0.4844], ["Te", "1a", 0, 0, 0.3535], ["Te", "1a", 0, 0, 0.6149], ["Te", "1b", "1/3", "2/3", 0.8683], ["Se", "1b", "1/3", "2/3", 0.114]], "relaxed_in": "r²SCAN+rVV10", "starting_structure": "a calculated one from the Materials Project"}, "ground_state": {"method": "r²SCAN+rVV10", "program": "dft", "energy_above_hull_meV_per_atom": 21, "magnetic_order": "none"}, "notes_on_the_results": {"notes": ["The least direct gap is only 0.85 eV in r²SCAN+rVV10, whose gaps are usually too narrow, so the electronic permittivity and the figures that grow with it may be too large. In our tests r²SCAN's ε∞ was 7% above measurement in GaAs, but 29% in Cu₂O, whose band edge has d states.", "Of the 0.99 that the ions add to the mean permittivity, 0.56 comes from the vibration at 241 cm⁻¹ (kinetic energy 73% Mo and 27% Te), 0.26 from that at 257 cm⁻¹ (64% Mo and 28% Se) and 0.11 from that at 138 cm⁻¹ (50% Te and 46% Se). The polar vibrations' mean frequency, weighted by what each adds and taken over inverse squares, is 221 cm⁻¹.", "The lowest optical vibration's kinetic energy is 57% Te, 29% Mo and 14% Se, and the highest one's 63% Mo and 30% Se.", "The remaining notes are on the crystal's structure and ground state.", "Learned potentials relaxed some other structures of this formula and put them higher, and DFT didn't calculate them, so one may still be lower."]}, "run_times": {"this_property": ["r²SCAN+rVV10 finite-difference Γ-point phonons with their ground state (6 atoms, 225 k-points): 35 s on 16 vCPUs (AMD EPYC).", "r²SCAN DFPT permittivity and Born charges with their ground state (6 atoms, 225 k-points, further k-points of its own for the field's response): 53 s on 4 vCPUs (Intel Xeon 6975P-C).", "Together these used 13 vCPU-minutes."]}}